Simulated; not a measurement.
{"step": "CCHCHCHCO* → CHCHCHC* + CO*", "face": "Rh(100)", "about": "Part of a network of reactions for the thermal atomic layer deposition of Rh on itself. The slab was cut from the crystal at rev-vdW-DF2's lattice (a = 3.811 Å), and is 7.6 Å thick, with its lowest 60% of atoms held. In rev-vdW-DF2 its surface energy is 14% above that of the lowest face that was tried, (111). In rev-vdW-DF2's tests of this slab with Cl, CO and an adatom, a finer k-mesh than the energies' moved an energy of adsorption by up to 0.01 eV (0.6%), a wider cell (where the site was the same) by 0.007 eV (0.4%), and more held layers by 0.02 eV (1.1%), where the percentages are of those energies' mean size.", "method": "Plane-wave PAW DFT in our DFT code. rev-vdW-DF2 made the structures and vibrations, from starts that learned potentials proposed, and r²SCAN+rVV10, optB88-vdW and RPBE are single points on those structures. optB88-vdW is close kin to rev-vdW-DF2, so their agreement shows little, and RPBE has no dispersion, so it binds large fragments too weakly. A star marks what is adsorbed. Each fragment is alone in its cell on a clean face, where a film that grows is crowded and rough. Energies are electronic, with no zero-point energy unless they say so. The slab is Rh80, with its lowest 48 atoms held, in a cell of 1.16 nm² by 25 Å, with a dipole correction. Its k-mesh is 2×2 shifted for structures and 3×3 for energies, which are extrapolated from a Gaussian smearing of 0.2 eV. Each energy had a search for lower electronic states. rev-vdW-DF2's also tested for a magnet, and the other methods have spin only where it found one. Wavenumbers are with the slab held still, so by the reduced mass the stretch of a bond to one of its atoms is too low, by up to about half where that atom is much the lighter. Reactants and products are each at their lowest found, and apart, from runs that aren't among those timed here. Atoms count as bonded within 1.22 times the sum of their covalent radii plus 0.1 Å, and hollows of different stacking aren't told apart.", "search": "The learned potential PET-MAD began 18 scans and 40 guesses with the bonds half made, and refined the lowest, which it also tried at 24 other places. Another learned potential climbed from 32 copies of the lowest tops. DFT tried 4 of the lowest paths, and a lower one may exist. Moves between sites and conformers are taken to be faster than the step. One calculator jumped between all these structures, which is the likely cause of any warning on its trajectory's energy.", "known_errors": ["Against 15 barriers of small molecules on Ru, Rh, Ir and NiAl, derived from measurements (three are those of functionals that match molecular beams, one of them RPBE), the mean absolute error was 0.41 eV (46% of the mean size) in rev-vdW-DF2, 0.50 (55%) in r²SCAN+rVV10, 0.35 (39%) in optB88-vdW and 0.16 (18%) in RPBE. On average rev-vdW-DF2 put the 7 from the gas 0.56 eV (77%) too low, the 5 splittings on the surface 0.29 eV (31%) too low and the 3 recombinations 0.28 eV (22%) too high. In rev-vdW-DF2, 29 differences between them of over 0.2 eV (0.87 on average) were 58% off, and 86% had the right sign. So rev-vdW-DF2 missed our pass mark (0.2 eV and 25%, with differences under 50% off and 85% right in sign). RPBE met it. Trends between faces are barely tested. No measured case had a halogen, a precursor or a large ligand, or was on Mo or a silicide.", "A random 162 steps were searched again on PET-MAD alone, about three times as hard and from another seed. In rev-vdW-DF2 its top was over 0.1 eV lower (about 14% of a typical barrier) in 24, and that much higher in 11. Only 10 of the lower ones were converged saddles that lead to the products, and those were at most 0.5 eV lower.", "As a test of the program alone, VASP made r²SCAN+rVV10 single points on the same structures for 1099 steps of smaller fragments without spin. Its barriers differed from our DFT code's by a mean 0.004 eV (0.6% of their mean size), and by at most 0.03."], "outcome": "The top is a saddle that was converged on DFT's forces, with a negative curvature along its mode. DFT relaxations from its two sides gave the structures before and after it. Those could stop at 0.05 eV/Å, so either may be a shelf and no true minimum.", "top_above_the_reactants_eV": {"rev-vdW-DF2": 0.38, "r²SCAN+rVV10": 0.44, "optB88-vdW": 0.38, "RPBE": 0.15, "range": "0.29 eV, 86% of their mean size (0.06 eV without RPBE)"}, "reaction_energy_eV": {"rev-vdW-DF2": -0.7, "r²SCAN+rVV10": -0.71, "optB88-vdW": -0.71, "RPBE": -0.93, "range": "0.23 eV, 30% of their mean size (0.01 eV without RPBE)", "signs": "agree"}, "rates": {"about": "By transition-state theory, at kT/h over the highest in free energy of the top and the two sides, with no tunnelling, diffusion or count of equivalent paths. Where two fragments meet, a constant is per site, and is to be multiplied by both coverages. The adsorbate's atoms vibrate harmonically on a rigid slab, with imaginary modes and those under 50 cm⁻¹ raised to that, which understates the entropy of what is loosely bound.", "°C": [200, 300, 400], "forward": {"rev-vdW-DF2_zero_point_change_to_the_top_eV": -0.05, "rev-vdW-DF2_prefactor_over_the_top_at_300_°C_per_s": "2.5e+13", "log10_rate_constant_per_s": {"rev-vdW-DF2": [9.7, 10.4, 10.9], "r²SCAN+rVV10": [9.1, 9.9, 10.5], "optB88-vdW": [9.7, 10.4, 10.9], "RPBE": [12.3, 12.5, 12.7], "range": [3.2, 2.6, 2.2], "range_without_RPBE": [0.6, 0.5, 0.4]}}, "backward": {"rev-vdW-DF2_zero_point_change_to_the_top_eV": 0.03, "rev-vdW-DF2_prefactor_over_the_top_at_300_°C_per_s": "3.3e+12", "log10_rate_constant_per_s": {"rev-vdW-DF2": [0.7, 2.8, 4.2], "r²SCAN+rVV10": [0.0, 2.2, 3.7], "optB88-vdW": [0.6, 2.7, 4.1], "RPBE": [0.8, 2.8, 4.3], "range": [0.8, 0.6, 0.6], "range_without_RPBE": [0.7, 0.6, 0.5]}}}, "in_rev-vdW-DF2": {"apart": {"CCHCHCHCO*": "C to 4 Rh; C to 1 Rh (×3); C to 2 Rh; O to 2 Rh", "CHCHCHC*": "C to 4 Rh; C to 1 Rh (×2); C to 2 Rh", "CO*": "C to 2 Rh"}, "along_the_path": {"before": {"eV_against_the_top_on_the_structures_mesh": -0.17, "parting_C6–C8_Å": 1.49, "bonded": "C to 4 Rh; C to 1 Rh (×4)"}, "top": {"eV_against_the_top_on_the_structures_mesh": 0.0, "parting_C6–C8_Å": 1.77, "bonded": "C to 4 Rh; C to 1 Rh (×3); C to 2 Rh"}, "after": {"eV_against_the_top_on_the_structures_mesh": -1.13, "parting_C6–C8_Å": 2.94, "bonded": "C to 4 Rh; C to 1 Rh (×2); C to 2 Rh (×2)"}}, "at_the_top": {"bonds_to_the_slab_Å": {"C1–Rh(s)": [2.06, 2.11, 2.14, 2.17], "C2–Rh(s)": [2.15], "C4–Rh(s)": [2.23], "C6–Rh(s)": [2.1, 2.22], "C8–Rh(s)": [1.86]}, "own_bonds_Å": {"C1–C2": 1.44, "C2–H3": 1.09, "C2–C4": 1.44, "C4–H5": 1.1, "C4–C6": 1.49, "C6–H7": 1.1, "C6–C8": 1.77, "C8–O9": 1.18}, "bader_charge_e": -0.66, "bader_charges_e": {"C1": -0.4, "C2": -0.06, "H3": 0.07, "C4": -0.07, "H5": 0.07, "C6": -0.2, "H7": 0.08, "C8": 0.93, "O9": -1.08}, "work_function_eV": {"clean": 5.37, "with_it": 5.1}, "d_band_centre_of_the_bonded_atoms_when_clean_eV": -1.69, "largest_move_of_a_slab_atom_Å": 0.22, "wavenumbers_cm-1": "406i 53 151 227 251 293 345 382 393 419 436 501 584 675 795 827 899 966 1076 1102 1117 1299 1310 1841 2936 3026 3054", "structure_Å": "C1 0.00 0.00 1.00; C2 -0.68 -0.67 2.08; H3 -0.19 -1.38 2.75; C4 -2.10 -0.44 2.12; H5 -2.72 -1.06 2.77; C6 -2.56 0.93 1.74; H7 -2.24 1.73 2.42; C8 -4.30 1.02 2.04; O9 -4.80 0.87 3.10; Rh(s) 1.30 -1.35 0.04; Rh(s) 1.28 1.32 0.07; Rh(s) -1.46 -1.40 0.21; Rh(s) -1.36 1.36 0.07; Rh(s) -4.12 1.33 0.22"}}, "run_times": ["a search for a fragment's poses with the learned potential PET-MAD (89 atoms): 795 s on 16 vCPUs (AMD EPYC).", "a search for a step's saddles with the learned potential PET-MAD (89 atoms): 1,114 s on 16 vCPUs (AMD EPYC).", "rev-vdW-DF2 search for a saddle and its ends in our DFT code, with the learned potential PET-MAD choosing the steps, 2 runs (89 atoms): 970 to 1,036 s each on 16 vCPUs (AMD EPYC, Intel Xeon).", "rev-vdW-DF2 relaxation of a slab in our DFT code (80 atoms): 67 s on 16 vCPUs (Intel Xeon).", "rev-vdW-DF2 single point on a slab in our DFT code, with a search for lower electronic states, 3 runs (80 to 89 atoms): 36 to 917 s each on 16 vCPUs (AMD EPYC, Intel Xeon).", "r²SCAN+rVV10 single point on a slab in our DFT code, with a search for lower electronic states, 2 runs (80 to 89 atoms): 157 to 372 s each on 16 vCPUs (AMD EPYC, Intel Xeon).", "optB88-vdW single point on a slab in our DFT code, with a search for lower electronic states, 2 runs (80 to 89 atoms): 94 to 129 s each on 16 vCPUs (AMD EPYC, Intel Xeon).", "RPBE single point on a slab in our DFT code, with a search for lower electronic states, 2 runs (80 to 89 atoms): 84 to 153 s each on 16 vCPUs (Intel Xeon).", "searches for saddles and their ends with a learned potential, and not DFT (89 atoms): 41 s on one shared H100.", "rev-vdW-DF2 force constants of an adsorbate by finite differences in our DFT code, 2 runs (89 atoms): 803 to 1,257 s each on 16 vCPUs (AMD EPYC, Intel Xeon)."]}